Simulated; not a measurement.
{"formula": "Co3Al2Si3O12", "space_group": "Ia-3d", "property": "the elastic constants, and the bulk, shear and Young's moduli", "method": {"name": "small strains, starting from the crystal as relaxed in r²SCAN+U (U = 2.3 eV on Co)", "program": "our DFT code", "run_in": "r²SCAN+U", "as_run": ["Our DFT code strained the relaxed crystal, in r²SCAN+U."], "in_general": "The cell is strained slightly along each independent direction, its atoms are relaxed, and the elastic constants are read from the stresses, in the ground state's own method and magnetic order. The moduli are Hill's means for a dense polycrystal at 0 K. They say how a perfect crystal gives at first, and nothing of when it yields or breaks. Our DFT code, VASP or ABINIT gives the forces and stresses, and our own scripts fit the constants to them. Outside our DFT code they also relax the atoms, and they correct VASP's stress for its cutoff."}, "notes": ["Our DFT code strained the relaxed crystal, in r²SCAN+U."], "structure": {"cell": {"a": 11.456}, "sites": [["Co", "24c", 0.125, 0, 0.25], ["Al", "16a", 0, 0, 0], ["Si", "24d", 0.375, 0, 0.25], ["O", "96h", 0.0339, 0.0514, 0.6528]], "relaxed_in": "r²SCAN+U (U = 2.3 eV on Co)", "starting_structure": "a measured one from the Crystallography Open Database"}, "values": {"bulk_modulus_in_GPa": 187, "shear_modulus_in_GPa": 95, "Young's_modulus_in_GPa": 244}, "notes_on_the_results": {"notes": ["Elastic constants in GPa (atoms relaxed under strains of about 1%): C₁₁ = 318, C₁₂ = 122, C₄₄ = 92.8.", "A polycrystal, by Hill's mean: bulk modulus 187 GPa, shear modulus 94.9 GPa, Young's modulus 244 GPa, Poisson's ratio 0.28."]}, "run_times": {"this_calculation": ["Our DFT code, r²SCAN+U relaxation in a fixed cell for the elastic constants, 3 runs (80 atoms, 3×3×3 k-mesh, spin-polarised): from 50 s (2 steps) to 4.5 min (6 steps) on 16 vCPUs, summing to 7.9 min."]}}